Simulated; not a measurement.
{"formula": "La2Ag4Zn3Al", "space_group": "P-4m2", "property": "electric field gradients and quadrupole couplings", "method": {"name": "r²SCAN", "program": "dft", "known_error": "In our tests on 74 crystals, 83 quadrupole couplings of various elements lay typically 10% from the measured ones, and within 25% four times in five, though small ones can be far off."}, "notes": ["The gradients are for atoms at rest. Vzz is the tensor's principal value of largest size. A coupling is the size of eQVzz/h, for the isotope's tabulated quadrupole moment Q (Stone, IAEA, INDC(NDS)-0833, 2021). A site's number counts its element's sites in the structure's order."], "caution": "Some of these results are doubtful; see the notes after them.", "values": {"sites": {"La": {"Vzz_1e21_V_per_m2": 4.75, "asymmetry": 0.63, "isotope": "139La", "quadrupole_coupling_size_MHz": 23.6, "highest_NQR_line_MHz": 4.85}, "Ag1": {"Vzz_1e21_V_per_m2": -1.15, "asymmetry": 0.0}, "Ag2": {"Vzz_1e21_V_per_m2": -0.79, "asymmetry": 0.0}, "Ag3": {"Vzz_1e21_V_per_m2": -2.69, "asymmetry": 0.84}, "Zn1": {"Vzz_1e21_V_per_m2": -0.29, "asymmetry": 0.0, "isotope": "67Zn", "quadrupole_coupling_size_MHz": 0.842, "highest_NQR_line_MHz": 0.253}, "Zn2": {"Vzz_1e21_V_per_m2": -1.83, "asymmetry": 0.25, "isotope": "67Zn", "quadrupole_coupling_size_MHz": 5.41, "highest_NQR_line_MHz": 1.6}, "Al": {"Vzz_1e21_V_per_m2": -1.36, "asymmetry": 0.0, "Vzz_axis": "along c", "isotope": "27Al", "quadrupole_coupling_size_MHz": 4.81, "highest_NQR_line_MHz": 1.44}}}, "structure": {"cell": {"a": 4.407, "c": 10.854}, "sites": [["La", "2g", 0, 0.5, 0.2547], ["Ag", "1a", 0, 0, 0], ["Ag", "1b", 0.5, 0.5, 0], ["Ag", "2g", 0, 0.5, 0.6302], ["Zn", "1c", 0.5, 0.5, 0.5], ["Zn", "2g", 0, 0.5, 0.8668], ["Al", "1d", 0, 0, 0.5]], "relaxed_in": "r²SCAN", "starting_structure": "a calculated one from the Alexandria database"}, "ground_state": {"method": "r²SCAN", "program": "dft", "energy_above_hull_meV_per_atom": 61, "magnetic_order": "none"}, "notes_on_the_results": {"notes": ["By Löwdin's projections, Al's p orbital along the axis of Vzz holds 0.97 electrons, and the two across it 0.95 each on average. These counts move charge from anions to cations, so they compare only between sites with like neighbours, and to about 0.03 electron. In our tests an imbalance of under 0.2 electron followed the gradient poorly.", "At La, Ag1, Ag2, Ag3, Zn1 and Zn2, a coarser mesh of k-points may change the gradient by up to a quarter, or by 0.04 × 10²¹ V/m² where it is small.", "Where the asymmetry is near 1, Vzz's sign and axis say little."]}, "run_times": {"this_property": ["r²SCAN single point with electric field gradients (10 atoms, 1,960 k-points): 30 s on 16 vCPUs (AMD EPYC).", "r²SCAN single point with electric field gradients (10 atoms, 864 k-points): 59 s on 4 vCPUs (AMD EPYC).", "r²SCAN single point (10 atoms, 432 k-points): 48 s on 4 vCPUs (AMD EPYC).", "Together these used 15 vCPU-minutes."]}}